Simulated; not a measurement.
{"formula": "Ta4AlC2As", "space_group": "P-6m2", "property": "electric field gradients and quadrupole couplings", "method": {"name": "r²SCAN", "program": "dft", "known_error": "In our tests on 74 crystals, 83 quadrupole couplings of various elements lay typically 10% from the measured ones, and within 25% four times in five, though small ones can be far off."}, "notes": ["The gradients are for atoms at rest. Vzz is the tensor's principal value of largest size. A coupling is the size of eQVzz/h, for the isotope's tabulated quadrupole moment Q (Stone, IAEA, INDC(NDS)-0833, 2021). A site's number counts its element's sites in the structure's order.", "Spin–orbit coupling is left out, which can move the gradients at and beside Ta. In our tests it moved some heavy elements' by next to nothing, and Bi's in Bi₂Se₃ by over half."], "caution": "Some of these results are doubtful; see the notes after them.", "values": {"sites": {"Ta1": {"Vzz_1e21_V_per_m2": 2.2, "asymmetry": 0.0, "isotope": "181Ta", "quadrupole_coupling_size_MHz": 169, "highest_NQR_line_MHz": 36.1}, "Ta2": {"Vzz_1e21_V_per_m2": 6.26, "asymmetry": 0.0, "isotope": "181Ta", "quadrupole_coupling_size_MHz": 480, "highest_NQR_line_MHz": 103}, "Al": {"Vzz_1e21_V_per_m2": -4.28, "asymmetry": 0.0, "isotope": "27Al", "quadrupole_coupling_size_MHz": 15.2, "highest_NQR_line_MHz": 4.55}, "C": {"Vzz_1e21_V_per_m2": 0.13, "asymmetry": 0.0}, "As": {"Vzz_1e21_V_per_m2": -1.11, "asymmetry": 0.0, "Vzz_axis": "along c", "isotope": "75As", "quadrupole_coupling_size_MHz": 8.38, "highest_NQR_line_MHz": 4.19}}}, "structure": {"cell": {"a": 3.211, "c": 12.802}, "sites": [["Ta", "2g", 0, 0, 0.3532], ["Ta", "2h", "1/3", "2/3", 0.1694], ["Al", "1a", 0, 0, 0], ["C", "2i", "2/3", "1/3", 0.2603], ["As", "1d", "1/3", "2/3", 0.5]], "relaxed_in": "r²SCAN", "starting_structure": "a calculated one from the Open Quantum Materials Database"}, "ground_state": {"method": "r²SCAN", "program": "dft", "energy_above_hull_meV_per_atom": 92, "magnetic_order": "none"}, "notes_on_the_results": {"notes": ["By Löwdin's projections, As's p orbital along the axis of Vzz holds 1.28 electrons, and the two across it 1.21 each on average. These counts move charge from anions to cations, so they compare only between sites with like neighbours, and to about 0.03 electron. In our tests an imbalance of under 0.2 electron followed the gradient poorly.", "At Ta1, Ta2, Al and C, a coarser mesh of k-points may change the gradient by up to a quarter, or by 0.04 × 10²¹ V/m² where it is small."]}, "run_times": {"this_property": ["r²SCAN single point with electric field gradients (8 atoms, 4,375 k-points): 17 s on 16 vCPUs (AMD EPYC).", "r²SCAN single point with electric field gradients (8 atoms, 2,000 k-points): 30 s on 4 vCPUs (AMD EPYC).", "r²SCAN single point (8 atoms, 900 k-points): 24 s on 4 vCPUs (AMD EPYC).", "Together these used 8.1 vCPU-minutes."]}}